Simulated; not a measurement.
{"formula": "YTa2Ga4", "space_group": "I4/mmm", "property": "plasma frequency and Fermi velocity", "method": {"name": "r²SCAN", "program": "The DFT code and BoltzTraP2 26.3.1", "known_error": "In our tests on 28 metals, its plasma frequencies missed the measured ones by 13% in the median and were mostly too high, most of all in the magnets Fe and FeSn, at 1.7 and 2.6 times the measured."}, "notes": ["BoltzTraP2 interpolated the bands from 405 irreducible k-points. The sums over the Fermi surface are at 300 K, without spin–orbit coupling. The plasma frequency is Drude's, unscreened. All electrons are taken to have one mean free path λ, which isn't calculated. Correlations that make electrons heavier are left out."], "structure": {"cell": {"a": 6.712, "c": 5.522}, "sites": [["Y", "2a", 0, 0, 0], ["Ta", "4d", 0, 0.5, 0.25], ["Ga", "8h", 0.3052, 0.3052, 0]], "relaxed_in": "r²SCAN", "starting_structure": "a calculated one, made by putting other elements into a structure from the Materials Project or the Crystallography Open Database and relaxing it with the learned potential PET-OMat"}, "values": {"plasma_frequency_eV": 3.65, "rms_fermi_velocity_1e5_m_per_s": 5.07, "resistivity_times_mean_free_path_1e-16_ohm_m2": 19.7, "lowest_plasma_frequency_eV": 3.37, "highest_plasma_frequency_eV": 4.14, "resistivity_times_mean_free_path_along_best_axis_1e-16_ohm_m2": 16.5, "resistivity_times_mean_free_path_along_worst_axis_1e-16_ohm_m2": 21.7}, "ground_state": {"method": "r²SCAN", "program": "dft", "energy_above_hull_meV_per_atom": 50, "magnetic_order": "none"}, "notes_on_the_results": {"notes": ["The plasma frequency is 3.37 eV in the ab plane and 4.14 along c, with a root mean square of 3.65. On their own k-mesh, these sums have 0.35 states per eV and atom at the Fermi level.", "The resistivity times λ is 21.7 × 10⁻¹⁶ Ω m² in the ab plane and 16.5 along c, with a harmonic mean of 19.7."]}, "run_times": {"this_property": ["r²SCAN single point with band energies, 2 runs (7 atoms, 7×7×7 k-mesh): 12 s (bands at 75 k-points) and 15 s (bands at 163 k-points) on 4 vCPUs (AMD EPYC).", "r²SCAN single point with band energies, 3 runs (7 atoms, 7×7×7 k-mesh): from 9 s to 10 s (both of those: bands at 320 k-points) on 16 vCPUs (AMD EPYC), summing to 28 s.", "BoltzTraP2, band interpolation and Boltzmann transport, 3 runs (7 atoms, 5 bands): from 6 s (163 irreducible k-points) to 11 s (405 irreducible k-points) on 4 vCPUs (AMD EPYC), summing to 24 s.", "Together these used 11 vCPU-minutes."]}}